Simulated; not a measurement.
{"formula": "C16H4N2S2F6", "space_group": "P-1", "property": "relaxed structure and formation energy", "method": {"name": "r²SCAN+rVV10", "program": "dft", "known_error": "On molecular and organic crystals with hydrogen in our tests, none with a Hubbard U, it put 14 formation energies 0.1 eV per atom below their measured enthalpies, and made volumes 5% too small, on average. Its competing phases and elements may have used any of our builds. Put on one zero, their energies agreed within 0.13 meV per atom in nine of ten, but about one magnetic run in fifty ended in another state."}, "notes": ["A learned potential took the relaxation's first steps, and DFT finished it. No distortion of lower symmetry was looked for, except any that an order of spins or orbitals brings, so the crystal may be unstable against one.", "The hull is built from a list of measured and predicted phases of these elements, in the same method. Most of those were relaxed by a learned potential and then loosely by DFT, which in a few left the potential's cell as it was.", "The cohesive energy is relative to free atoms, and not to free molecules.", "An organic compound can lie far above the hull and still keep, since its bonds change only over high barriers.", "A label such as C1 counts that element's sites, in the structure's order.", "The formation energy is relative to graphite, H₂ molecules, N₂ molecules, orthorhombic S₈ and F₂ molecules.", "Our list of phases has no other structure of this formula, so none was compared.", "In a crystal of molecules, the gap in r²SCAN+rVV10 was typically 35 to 45% narrower than by G₀W₀ in our tests."], "values": {"formation_energy_eV_per_atom": -0.327, "energy_above_hull_meV_per_atom": 302, "cohesive_energy_eV_per_atom": 5.45, "band_gap_eV": 2.34, "gap_is_direct": false, "least_direct_gap_eV": 2.42, "density_g_per_cm3": 1.94, "volume_Å3_per_atom": 11.49, "magnetic_order": "none", "dimensions_of_bonding": 0, "is_polar": false, "nearest_neighbours_Å": {"C–H": 1.08, "C–N": 1.32, "C–F": 1.34, "C–C": 1.37, "C–S": 1.72}, "neighbours": {"C1 and C2": "1 N at 1.32 to 1.34 Å, 1 C at 1.39 to 1.45 Å (N–C–C 118 to 121°) and 1 S at 1.72 to 1.76 Å", "C3 and C4": "1 H at 1.08 Å and 2 C at 1.37 to 1.40 Å (C–C–C 118 to 120°)", "C5": "3 C (2 at 1.40 and 1 at 1.45 Å)", "C6, C7 and C8": "1 F at 1.34 to 1.35 Å and 2 C at 1.37 to 1.40 Å", "H1 and H2": "1 C at 1.08 Å", "N": "2 C at 1.32 and 1.34 Å (109° apart)", "S": "2 C at 1.72 and 1.76 Å (88° apart)", "F1, F2 and F3": "1 C at 1.34 to 1.35 Å"}, "lowest_mixture_of_other_formulas": [{"formula": "C", "share_of_atoms": 0.502}, {"formula": "NH4(HF)3F", "space_group": "R3c", "share_of_atoms": 0.229, "formation_energy_eV_per_atom": -1.365, "structure_is_from": "the Materials Project"}, {"formula": "CF4", "space_group": "C2/c", "share_of_atoms": 0.155, "formation_energy_eV_per_atom": -2.036, "structure_is_from": "the Materials Project"}, {"formula": "S", "share_of_atoms": 0.067}, {"formula": "N2", "space_group": "P4_2/mnm", "share_of_atoms": 0.048, "formation_energy_eV_per_atom": -0.047, "structure_is_from": "the Materials Project"}], "energy_above_that_mixture_meV_per_atom": 302}, "measured": ["Measured at 93 K: a = 3.744 Å, b = 6.070 Å, c = 15.830 Å, α = 90.54°, β = 96.64° and γ = 95.32° (Ando et al., Journal of Materials Chemistry, 2007; COD 7202479). The relaxed volume is 3.1% smaller. In the measured cell, the relaxed fractional coordinates put every atom but H within 0.05 Å of its measured place, and every H within 0.17 Å. A measured place of H is often rough, above all where it was found with X-rays, which hardly see H and put it too near the atom that it is bonded to.", "Measured: volume 11.86 Å³/atom (93 K, diffraction)."], "structure": {"cell": {"a": 3.689, "b": 6.011, "c": 15.706, "alpha": 91.57, "beta": 96.09, "gamma": 94.86}, "sites": [["C", "2i", 0.0582, 0.1108, 0.4932], ["C", "2i", 0.2207, 0.9684, 0.6341], ["C", "2i", 0.255, 0.7226, 0.757], ["C", "2i", 0.3248, 0.9467, 0.1377], ["C", "2i", 0.3494, 0.9304, 0.7227], ["C", "2i", 0.3668, 0.6838, 0.8411], ["C", "2i", 0.4235, 0.1528, 0.1065], ["C", "2i", 0.4401, 0.9107, 0.2224], ["H", "2i", 0.0919, 0.5945, 0.7167], ["H", "2i", 0.1638, 0.8179, 0.0975], ["N", "2i", 0.0305, 0.8096, 0.5845], ["S", "2i", 0.2966, 0.2273, 0.586], ["F", "2i", 0.2737, 0.4873, 0.875], ["F", "2i", 0.3173, 0.1987, 0.0252], ["F", "2i", 0.3401, 0.71, 0.2529]], "relaxed_in": "r²SCAN+rVV10", "before_relaxation": {"source": "a measured one from the Crystallography Open Database", "space_group": "P-1", "cell": {"a": 3.744, "b": 6.07, "c": 15.83, "alpha": 90.54, "beta": 96.64, "gamma": 95.32}, "sites": [["C", "2i", 0.0573, 0.1085, 0.4929], ["C", "2i", 0.2213, 0.9689, 0.6334], ["C", "2i", 0.259, 0.7242, 0.7576], ["C", "2i", 0.323, 0.9484, 0.1397], ["C", "2i", 0.3523, 0.9304, 0.7225], ["C", "2i", 0.371, 0.6861, 0.841], ["C", "2i", 0.4204, 0.1529, 0.1078], ["C", "2i", 0.4389, 0.9131, 0.2238], ["H", "2i", 0.1155, 0.6112, 0.7233], ["H", "2i", 0.1789, 0.8361, 0.1048], ["N", "2i", 0.0316, 0.8101, 0.5857], ["S", "2i", 0.297, 0.225, 0.5842], ["F", "2i", 0.2798, 0.4891, 0.8755], ["F", "2i", 0.3144, 0.1986, 0.0263], ["F", "2i", 0.3403, 0.7123, 0.2554]]}}, "notes_on_the_results": {"notes": ["The strongest bonds, judged by their lengths, form separate C₁₆H₄N₂S₂F₆ groups, and the shortest contact between those is H–F at 2.41 Å. Between atoms other than H it is F–F at 2.87 Å.", "No moments survive from a start with parallel spins.", "The band gap is indirect, from the zone-boundary point k = (0, 0.5, −0.5) to the zone-boundary point k = (−0.5, 0.5, 0.5). The least direct gap lies at the zone-boundary point k = (0, 0.5, −0.5). Here k is in the reciprocal axes of the conventional cell."]}, "run_times": {"relaxation_and_ground_state": ["The learned potential PET-MAD, first guess at the structure, which DFT may not use (30 atoms): 20 s on 4 vCPUs (AMD EPYC).", "r²SCAN+rVV10 single point (30 atoms, 30 k-points, spin-polarised): 6 s on 16 vCPUs (AMD EPYC).", "r²SCAN+rVV10 relaxation, 3 runs (30 atoms): from 8 s (30 k-points, 2 steps) to 22 s (30 k-points, 13 steps) on 16 vCPUs (AMD EPYC), summing to 39 s.", "r²SCAN+rVV10 single point with band energies, 2 runs (30 atoms, 30 k-points): 7 s (bands at 45 k-points) and 8 s (bands at 104 k-points) on 16 vCPUs (AMD EPYC).", "Together these used 17 vCPU-minutes."]}}